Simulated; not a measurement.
{"molecule": "W(NH2)", "what": "The cross section and rate for the ionisation of amidotungsten by electrons, with its polarisability, in the gas", "formula": "H2NW", "ligands": {"NH2": "amido"}, "about": "Each species is calculated as one molecule in vacuum, in its lowest form found. Molecules are chosen to fill series, and some have never been made.", "series": ["The ions of M(NH2), in the gas", "The ions of WX, in the gas", "The ions of WOₙ(NH2), in the gas", "The ions of WFₙ(NH2), in the gas", "The ions of WClₙ(NH2), in the gas", "The ions of W(NH2)ₙ, in the gas"], "method": {"structure": "The lowest form found of the neutral, a quartet, from starts that the learned potential OrbMol-v2 proposed. It was relaxed in ωB97X-D3(BJ), in PySCF.", "cross_section": "The binary-encounter-Bethe (BEB) model of Kim and Rudd (Phys. Rev. A 50, 3954), a formula with no fitted constant, on the binding and kinetic energies of Hartree–Fock orbitals from PySCF 2.15.1. Those are in def2-TZVP. The level with the largest share (83%) of the orbital that ωB97X-D3(BJ)'s ion lacks is moved to ωB97M-V's vertical ionisation energy, as is any that lies above that, and the others keep Hartree–Fock's energies, which are often too deep. The rates depend strongly on those levels, so they're rougher than the peak. It's the total over all the ions that a collision gives, but leaves out excitation followed by autoionisation. Orbitals of like energies are listed together. Atoms beyond Ne have that basis uncontracted, and SBKJC core potentials, after Huo and Kim (Chem. Phys. Lett. 319, 576). Ionisation from those cores is left out.", "on_G₀W₀'s_levels": "The same sum, on ωB97X-D3(BJ)'s orbitals in that basis, with their binding energies from PySCF's G₀W₀ (density-fitted, by analytic continuation), and with no level moved. Each estimates a band of the photoelectron spectrum, without spin–orbit coupling, though beyond about 20 eV a real band often breaks up into satellites. Levels that DFT puts deeper than 40 eV only keep DFT's energies, and are marked so. A level's make-up is Löwdin's, in the free atoms' orbitals. Each spin has levels of its own, which only roughly stand for the ion's multiplets.", "dipole_and_polarisability": "ωB97M-V without its VV10 term, in PySCF, with all electrons in x2c-TZVPPall and diffuse functions. The polarisability is the electronic part alone, from the dipole in small static fields."}, "checks_against_measurements": ["On 1 measured peak cross section of a transition metal's compound, BEB on Hartree–Fock's levels is off by 0.30 Å² (2.0%), but that is too few to judge. BEB on G₀W₀'s levels is off by 9.7%.", "The rates, and the cross sections away from the peak, aren't checked.", "On 23 measured first photoelectron bands of transition metals' compounds (mostly closed shells), G₀W₀ is off by a mean of 0.25 eV (2.6%) and at most 0.7 eV, which passes the limit of 5% that was set beforehand. Their deeper levels aren't checked.", "On 16 measured polarisabilities (of hydrides, halides, three metallocenes and OsO4), ωB97M-V is off by a mean of 0.31 Å³ (3.6%), which passes the limit of 6% that was set beforehand, as do its trends. It had no case like this one, so this counts as unchecked."], "doubts": ["Some of these results are doubtful; see the notes after them."], "vertical_ionisation_energy_eV": {"ωB97M-V": 6.98, "PBE0-D3(BJ)": 6.61, "r²SCAN-D4": 6.49, "B2GP-PLYP-D3(BJ)": 6.83, "CCSD(T)": 6.9}, "Hartree–Fock_orbitals_[binding_eV,kinetic_eV,electrons]": [[5.8, 9.3, 1, "moved to the ionisation energy"], [8.8, 23.1, 1], [9.9, 47.3, 1], [10.1, 44.8, 2], [11.4, 35.8, 1], [12.4, 40.8, 1], [15.9, 44.9, 2], [18.4, 35.3, 2], [30.3, 50.4, 1], [31.0, 52.8, 1], [49.7, 51.2, 2], [51.4, 49.7, 1], [55.7, 49.0, 3], [91.4, 37.1, 1], [95.0, 36.0, 1], [423.5, 601.9, 2]], "BEB_cross_section_Å²": {"8 eV": 0.307, "10 eV": 1.01, "12 eV": 2.0, "15 eV": 3.41, "20 eV": 5.22, "30 eV": 7.29, "50 eV": 8.51, "70 eV": 8.55, "100 eV": 8.07, "200 eV": 6.23, "500 eV": 3.62, "1000 eV": 2.19}, "its_peak": {"eV": 61, "Å²": 8.6}, "BEB_rate_coefficient_for_Maxwellian_electrons_m³_per_s": {"kT = 2 eV": {"value": 1.2e-15, "with_the_methods'_highest_and_lowest_ionisation_energies": [1.2e-15, 1.5e-15]}, "kT = 3 eV": {"value": 5.6e-15, "with_the_methods'_highest_and_lowest_ionisation_energies": [5.6e-15, 6.8e-15]}, "kT = 5 eV": {"value": 2.4e-14, "with_the_methods'_highest_and_lowest_ionisation_energies": [2.4e-14, 2.6e-14]}, "kT = 10 eV": {"value": 8.5e-14, "with_the_methods'_highest_and_lowest_ionisation_energies": [8.5e-14, 9.1e-14]}}, "on_G₀W₀'s_levels": {"G₀W₀_levels_[binding_eV,kinetic_eV,electrons,make-up]": [[6.3, 14.4, 1, "83% W 6s"], [7.8, 43.3, 2, "98% W 5d"], [8.0, 20.5, 1, "71% W 6s, 27% W 5d"], [8.0, 44.8, 1, "93% W 5d"], [11.0, 40.0, 2, "82% N 2p"], [14.5, 45.8, 2, "68% N 2p"], [17.2, 36.2, 2, "64% N 2p, 30% H 1s"], [26.7, 52.4, 2, "62% N 2s, 28% H 1s"], [46.3, 50.8, 2, "100% W 5p", "DFT's"], [47.7, 49.8, 1, "97% W 5p", "DFT's"], [49.0, 49.7, 3, "99% W 5p", "DFT's"], [83.7, 37.2, 2, "99% W 5s", "DFT's"], [392.4, 601.4, 2, "100% N 1s", "DFT's"]], "BEB_cross_section_Å²": {"8 eV": 0.597, "10 eV": 2.05, "12 eV": 3.38, "15 eV": 5.08, "20 eV": 7.22, "30 eV": 9.5, "50 eV": 10.7, "70 eV": 10.6, "100 eV": 9.87, "200 eV": 7.49, "500 eV": 4.29, "1000 eV": 2.57}, "its_peak": {"eV": 56, "Å²": 10.7}, "BEB_rate_coefficient_for_Maxwellian_electrons_m³_per_s": {"kT = 2 eV": 2.1e-15, "kT = 3 eV": 9.3e-15, "kT = 5 eV": 3.5e-14, "kT = 10 eV": 1.2e-13}, "agreement": "Its first level, at 6.30 eV, is 7% below ωB97M-V's vertical ionisation energy without its spin–orbit shift. Its peak is 25% above that on Hartree–Fock's levels, and its rate at kT = 3 eV is 65% above theirs."}, "in_ωB97M-V": {"dipole_moment_D": 1.23, "mean_polarisability_Å³": 12.5}, "atoms_in_ωB97X-D3(BJ)_Å": "W 0.000 0.000 0.000; N 0.906 0.174 1.639; H 0.799 0.967 2.263; H 1.558 -0.513 2.001", "notes_on_the_results": {"doubts": ["The methods disagree on the spin of W(NH2): the sextet is lower in PBE0-D3(BJ) and r²SCAN-D4, by up to 0.19 eV. The relaxed W(NH2) is taken as the quartet in every method."]}, "run_times": ["ωB97X-D3(BJ) relaxations of a neutral species, with its vibrations, and its single points in four functionals and with spin–orbit coupling, and its ions at that structure, its Hartree–Fock orbitals and its dipole in small fields, in PySCF (4 atoms): 518 s on 4 vCPUs (AMD EPYC).", "ωB97X-D3(BJ) single points of a neutral and its cation, with the neutral's Hartree–Fock orbitals and G0W0 levels, in PySCF (4 atoms): 13 s on 4 vCPUs (AMD EPYC)."]}